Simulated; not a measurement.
{"formula": "KTh2(PO4)3", "space_group": "C2/c", "property": "lattice thermal conductivity", "of": {"temperature_K": 300}, "method": {"name": "harmonic phonons by finite displacements in r²SCAN", "program": "Our DFT code for the forces and phonopy 4.13 for the interpolation, with our own scripts for the force constants and sums", "known_error": "In our tests of r²SCAN, 11 of 136 crystals with a measured structure had an imaginary mode, and in 7 crystals whose lowest mode was at 20i to 73i cm⁻¹, VASP's lay within 9 cm⁻¹ of it."}, "notes": ["Wavevectors q are in the reciprocal axes of the conventional cell.", "The vibrations are calculated without spin–orbit coupling, which can shift them with such heavy atoms.", "The remaining notes are on the crystal's structure and ground state.", "The gap in r²SCAN is typically 20 to 30% too narrow, by our tests."], "caution": "Some of these results are doubtful; see the notes after them.", "values": {"conductivity_W_per_m_K": null}, "structure": {"cell": {"a": 17.691, "b": 6.862, "c": 8.155, "beta": 101.89}, "sites": [["K", "4e", 0, 0.0993, 0.25], ["Th", "8f", 0.1538, 0.4071, 0.0341], ["P", "4e", 0, 0.5995, 0.25], ["P", "8f", 0.1903, 0.0882, 0.6847], ["O", "8f", 0.0256, 0.2787, 0.9093], ["O", "8f", 0.0714, 0.4697, 0.2457], ["O", "8f", 0.1419, 0.0967, 0.1569], ["O", "8f", 0.154, 0.2534, 0.5713], ["O", "8f", 0.2027, 0.151, 0.8723], ["O", "8f", 0.2249, 0.4523, 0.3296]], "relaxed_in": "r²SCAN", "starting_structure": "a measured one from the Crystallography Open Database"}, "ground_state": {"method": "r²SCAN", "program": "our DFT code", "energy_above_hull_meV_per_atom": 0, "magnetic_order": "none"}, "notes_on_the_results": {"notes": ["No conductivity was calculated, since the Boltzmann equation needs every phonon to be real.", "There are imaginary modes at 3 of the 6 wavevectors that were calculated. The lowest calculated mode is 36i cm⁻¹ at q = (1/2, 1/2, 0). It has 97% of its kinetic energy on K. K moves furthest. So the crystal would distort at 0 K, unless zero-point motion prevents it. Heat can make such a structure stable, which harmonic phonons can't show."]}, "run_times": {"this_property": ["Our DFT code, r²SCAN single point, 248 runs: from 14 s (36 atoms, 48 k-points) to 74 s (72 atoms, 24 k-points) on 16 vCPUs, summing to 2.8 h.", "Our DFT code, r²SCAN DFPT permittivity and Born charges with their ground state (36 atoms, 30 k-points, further k-points of its own for the field's response): 27 s on 16 vCPUs (AMD EPYC).", "phonopy, phonon spectrum and thermal properties from given force constants (36 atoms): 17 s on 4 vCPUs (AMD EPYC).", "phonopy, phonon density of states from given force constants (36 atoms): 7 s on 4 vCPUs (AMD EPYC).", "Together these used 45 vCPU-hours."]}}